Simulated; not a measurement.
{"formula": "PbPdBr5", "space_group": "C2/c", "property": "Bader charges", "method": {"name": "r²SCAN+rVV10, with Bader's analysis of the density", "program": "our DFT code", "known_error": "In our tests on over 100 crystals, our DFT code's and VASP's mean charges of an element differed by 0.01 e in the median, and by about 0.3 e at most, in perchlorates, where our DFT code's match a calculation with all the electrons."}, "notes": ["A Bader charge is not an oxidation state: in a salt it's usually smaller, and in an alloy it also counts how the atoms share the space.", "Our own script averages the atoms' charges, and gives any maximum of the density on a bond between two like atoms of a non-metal or metalloid to those atoms.", "The values leave out spin–orbit coupling.", "The remaining notes are on the crystal's structure and ground state.", "The ground state leaves out spin–orbit coupling, which may narrow or close its gap.", "Without spin–orbit coupling, the gap in r²SCAN+rVV10 of a compound of Pb, Bi or Po can be far wider than the real one, as it is in PbTe and Bi₂Te₃.", "r²SCAN+rVV10 can choose the wrong magnetic order, or give one to a crystal that really has none."], "caution": "The crystal's structure or ground state is in some doubt; see the notes after the results.", "structure": {"cell": {"a": 9.326, "b": 9.983, "c": 9.86, "beta": 111.53}, "sites": [["Pb", "4e", 0, 0.068, 0.25], ["Pd", "4c", 0.25, 0.25, 0], ["Br", "4e", 0, 0.7627, 0.25], ["Br", "8f", 0.0744, 0.3233, 0.1199], ["Br", "8f", 0.2177, 0.0131, 0.06]], "relaxed_in": "r²SCAN+rVV10", "starting_structure": "a calculated one from the Alexandria database"}, "values": {"mean_charges_e": {"Pb": 1.23, "Pd": 0.62, "Br": -0.37}, "mean_basin_volumes_Å3": {"Pb": 26.2, "Pd": 15.3, "Br": 33.6}}, "ground_state": {"method": "r²SCAN+rVV10", "program": "our DFT code", "energy_above_hull_meV_per_atom": 36, "magnetic_order": "antiferromagnetic", "kind_of_order_is_decided_in_this_method": false}, "notes_on_the_results": {"notes": ["The basins leave out 2% of the cell, where the density is under 0.001 electrons per bohr³.", "The remaining notes are on the crystal's structure and ground state.", "The magnetic order is undecided, since the lowest states are too close to rank with confidence."]}, "run_times": {"this_property": ["Our DFT code, r²SCAN+rVV10 single point with Bader charges (28 atoms, 120 k-points, spin-polarised): 2.0 min on 16 vCPUs (Intel Xeon)."]}}